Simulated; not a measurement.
{"formula": "MnNb3O8", "space_group": "Cm", "property": "electric field gradients and quadrupole couplings", "method": {"name": "r²SCAN+U (U = 1.7 eV on Mn)", "program": "dft", "known_error": "In our tests on 74 crystals, none a known magnet or with a U, 83 quadrupole couplings lay typically 10% from the measured ones, but small ones can be far off, and in four salts with nearly degenerate d orbitals Fe's Mössbauer splittings were mostly 1.6 to 3 times too large."}, "notes": ["The gradients are for atoms at rest. Vzz is the tensor's principal value of largest size. A coupling is the size of eQVzz/h, for the isotope's tabulated quadrupole moment Q (Stone, IAEA, INDC(NDS)-0833, 2021). A site's number counts its element's sites in the structure's order.", "The remaining notes are on the crystal's structure and ground state.", "In our tests on oxides, the gap in r²SCAN with a U missed measured ones by 0.5 eV on average, and was about as often too wide as too narrow.", "r²SCAN+U can choose the wrong magnetic order, or give one to a crystal that really has none."], "caution": "Some of these results are doubtful; see the notes after them.", "structure": {"cell": {"a": 12.959, "b": 3.888, "c": 6.83, "beta": 106.57}, "sites": [["Mn", "2a", 0, 0, 0], ["Nb", "2a", 0.092, 0, 0.5745], ["Nb", "2a", 0.2941, 0, 0.0064], ["Nb", "2a", 0.3884, 0, 0.5887], ["O", "2a", 0.0627, 0, 0.3051], ["O", "2a", 0.144, 0, 0.9163], ["O", "2a", 0.2479, 0, 0.6469], ["O", "2a", 0.3306, 0, 0.2995], ["O", "2a", 0.4349, 0, 0.9142], ["O", "2a", 0.5534, 0, 0.6014], ["O", "2a", 0.8178, 0, 0.001], ["O", "2a", 0.9339, 0, 0.6187]], "relaxed_in": "r²SCAN+U (U = 1.7 eV on Mn)", "starting_structure": "a calculated one from the Alexandria database"}, "values": {"sites": {"Mn": {"Vzz_1e21_V_per_m2": 1.31, "asymmetry": 0.23, "isotope": "55Mn", "quadrupole_coupling_size_MHz": 10.4, "highest_NQR_line_MHz": 3.1}, "Nb1": {"Vzz_1e21_V_per_m2": -4.49, "asymmetry": 0.41, "isotope": "93Nb", "quadrupole_coupling_size_MHz": 34.8, "highest_NQR_line_MHz": 5.71}, "Nb2": {"Vzz_1e21_V_per_m2": 10.1, "asymmetry": 0.94, "Vzz_axis": "towards a neighbouring O", "isotope": "93Nb", "quadrupole_coupling_size_MHz": 77.9, "highest_NQR_line_MHz": 12.0}, "Nb3": {"Vzz_1e21_V_per_m2": -4.21, "asymmetry": 0.9, "isotope": "93Nb", "quadrupole_coupling_size_MHz": 32.6, "highest_NQR_line_MHz": 5.05}, "O1": {"Vzz_1e21_V_per_m2": -1.55, "asymmetry": 0.29, "isotope": "17O", "quadrupole_coupling_size_MHz": 0.959, "highest_NQR_line_MHz": 0.283}, "O2": {"Vzz_1e21_V_per_m2": 2.9, "asymmetry": 0.09, "isotope": "17O", "quadrupole_coupling_size_MHz": 1.79, "highest_NQR_line_MHz": 0.537}, "O3": {"Vzz_1e21_V_per_m2": -1.95, "asymmetry": 0.33, "isotope": "17O", "quadrupole_coupling_size_MHz": 1.21, "highest_NQR_line_MHz": 0.354}, "O4": {"Vzz_1e21_V_per_m2": 1.28, "asymmetry": 0.54, "isotope": "17O", "quadrupole_coupling_size_MHz": 0.791, "highest_NQR_line_MHz": 0.226}, "O5": {"Vzz_1e21_V_per_m2": 1.57, "asymmetry": 0.78, "isotope": "17O", "quadrupole_coupling_size_MHz": 0.971, "highest_NQR_line_MHz": 0.266}, "O6": {"Vzz_1e21_V_per_m2": -3.54, "asymmetry": 0.9, "isotope": "17O", "quadrupole_coupling_size_MHz": 2.19, "highest_NQR_line_MHz": 0.588}, "O7": {"Vzz_1e21_V_per_m2": 1.81, "asymmetry": 0.78, "isotope": "17O", "quadrupole_coupling_size_MHz": 1.12, "highest_NQR_line_MHz": 0.307}, "O8": {"Vzz_1e21_V_per_m2": 2.72, "asymmetry": 0.52, "isotope": "17O", "quadrupole_coupling_size_MHz": 1.68, "highest_NQR_line_MHz": 0.482}}}, "ground_state": {"method": "r²SCAN+U", "program": "dft", "energy_above_hull_meV_per_atom": 60, "magnetic_order": "ferrimagnetic", "kind_of_order_is_decided_in_this_method": false}, "notes_on_the_results": {"notes": ["By Löwdin's projections, Nb1's d orbitals hold 3.10 electrons, and dxy + dx²−y² − (dxz + dyz)/2 − dz² is −0.05, with z along the axis of Vzz; Nb2's d orbitals hold 3.06 electrons, and dxy + dx²−y² − (dxz + dyz)/2 − dz² is 0.00, with z along the axis of Vzz; Nb3's d orbitals hold 3.13 electrons, and dxy + dx²−y² − (dxz + dyz)/2 − dz² is −0.03, with z along the axis of Vzz. These counts move charge from anions to cations, so they compare only between sites with like neighbours, and to about 0.03 electron. A positive imbalance makes Vzz more positive, but uneven p orbitals, which aren't counted, often outweigh it.", "The gradients are those of the magnetic state, whose order, uneven filling of the orbitals or slight distortion can give a site a gradient or an asymmetry that the structure's symmetry forbids. Where it makes a site's atoms differ, the largest is given. Vzz runs from −4.49 to −4.34 at Nb1. An NQR line leaves out the hyperfine field of that order, which would split it.", "Where the asymmetry is near 1, Vzz's sign and axis say little.", "The remaining notes are on the crystal's structure and ground state.", "The magnetic order is undecided, since the lowest states are too close to rank with confidence.", "The electrons with a U may settle in several states, and this is the lowest that a search found in this cell."]}, "run_times": {"this_property": ["r²SCAN+U single point with electric field gradients, 2 runs (24 atoms, spin-polarised): 6.7 min (280 k-points) and 40 min (630 k-points) on 16 vCPUs.", "r²SCAN+U single point (24 atoms, 320 k-points, spin-polarised): 6.9 min on 16 vCPUs (AMD EPYC).", "Together these used 14 vCPU-hours."]}}